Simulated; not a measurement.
{"property": "local vibrational modes of a defect", "host": "bulk 2H-WSe₂", "formula": "WSe2", "defect": "N on a site of Se paired with Nb on a site of W", "symbol": "N_Se–Nb_W", "charge": "0", "space_group_of_the_host": "P6_3/mmc", "series": ["Local modes of N on a site of Se paired with another defect, in bulk 2H-WSe₂", "Local modes of N_Se–Nb_W in bulk 2H-WSe₂, by charge", "Local modes of N_Se–Nb_W(0) across hosts"], "method": "Every value is calculated by DFT, and not measured, in the plane-wave PAW program VASP 6.6.1, and is in the meta-GGA r²SCAN unless it's under another method's name. The cell has 72 sites, on the measured lattice (Schutte et al., Journal of Solid State Chemistry, 1987, doi:10.1016/0022-4596(87)90057-0), with one mean-value k-point, a cutoff of 500 eV and the PAW files N_GW_new, Nb_sv_GW, Se_GW and W_sv_GW. Each run began with a rough one in PBEsol. The form and spin that it starts from were the lowest at this charge in HSE06, in a search of many sites, shapes and spins in our DFT code, on an earlier build, in which this charge is stable for some Fermi levels. That leaves out states whose carrier spreads into the host's bands. Such a search misses a lower form in about 4% of cases. r²SCAN relaxed that start, and moved the light atom (N#1) by ±0.02 Å along three axes. The other force constants began as the perfect supercell's in r²SCAN, with guessed springs for new bonds. Those that a local mode needs were then calculated, by further moves along it, until at least 95% of it lay along calculated moves. That analysis is by our own code. To compare methods, the screened hybrid HSE06 and the GGAs PBEsol and RPBE were each set to relax the defect in that cell, and to move it there along the highest of those modes, up to three (only the highest of a degenerate set), allowing for a small change in their shape. As a check, r²SCAN did the same in a larger cell, of 120 sites. All keep that one lattice. Each method's own would change its values. There is no dispersion term, spin–orbit coupling, temperature or zero-point expansion of the lattice.", "lab_check": "For modes of heavier atoms, r²SCAN passed a check against 45 measured lines in semiconductors, with none in an oxide. It found no mode for one. Its harmonic values of the rest were 2.0% off on average and 9% at worst, and its changes between defects in one host were 8% off, with the right sign in 269 of the 270 that were over 3%. HSE06 was about 2% off, and PBEsol and RPBE 3 to 4% too low. Over both H and heavier atoms, 45 isotope shifts were 4.6% off. Most of the measured lines were read in abstracts, reviews and tables, and no mode in a gap of the host's bands was among them.", "known_error": "In 95 defects in oxides, nitrides and other crystals with wide gaps, a cell of about twice this size changed local modes by 0.5% on average and 2.6% at most, but for one that relaxed otherwise. A 2×2×2 k-mesh changed those of about 120 defects by 0.2% on average and 3% at most. Harder PAW files at 950 eV changed 115 defects' modes by 0.5% on average and 7% at most. Moving every atom changed three defects' by at most 0.2%. A mode near a band's edge can count as local in one cell and not in another, and one can be missed if it's weakly localised, above all in a gap, or if it lies mostly on a displaced neighbour. Under 1,000 cm⁻¹ HSE06's values, which come from its forces, are now and then rough. ", "definitions": "A local mode here lies outside the perfect crystal's phonon bands (over 1% above their top, or in a gap and 2.5% clear of them), and has at least 30% of its kinetic energy on the light atoms and their neighbours. The defect's other atoms may have modes of their own, which are given apart, and only where they were calculated and lie over 2% above the bands. The point group is that of the atoms within about 3 Å of the defect, to 0.05 Å. Modes that it makes degenerate are given as one, at their mean, since the cell's shape and its k-points can split them, and can lower the point group too. Wavenumbers are harmonic unless they're called anharmonic, and are for each element's commonest isotope. Whether a mode shows in infrared absorption or Raman scattering isn't calculated. A light atom's force constants and own wavenumbers are with every other atom held, along its three principal axes, and aren't lines of a spectrum. Its quartiles are those of the wavenumbers among which its kinetic energy along that axis is shared once all atoms move. Inside the host's bands these are rough, since they rest mostly on the perfect crystal's force constants, and are no sharp lines. A small v is a vacancy.", "structure_in_r²SCAN": {"shape": "One N lies 0.75 Å from a 3-fold site of Se, with 2 W at 1.98 to 1.99 Å and 1 Nb at 2.02 Å. One Nb lies on a 6-fold site of W, with 1 N at 2.02 Å, 5 Se at 2.58 to 2.62 Å and 4 W at 3.08 to 3.31 Å. Those two atoms are 2.02 Å apart.", "point_group": "Cs", "atoms_Å": {"N#1": "0.000 0.000 0.000", "W#2": "-1.518 0.872 -0.929", "W#3": "1.522 0.878 -0.939", "Nb#4": "-0.001 -1.812 -0.897"}, "largest_force_left_eV/Å": 0.006}, "electrons_in_r²SCAN": {"net_spin_μB": 0, "least_gap_within_one_spin_at_the_k_point_eV": 0.54, "energies_of_other_net_spins_above_it_unrelaxed_eV": {"2 μB": 0.46}}, "top_of_the_host's_phonon_bands_in_r²SCAN": "313 cm⁻¹, from the force constants of a perfect cell of 120 sites. Those lack the long-range field of the longest longitudinal optical waves, which may lie higher, or in a gap. Without that field a gap among the optical bands can also close, and a mode in it then isn't listed.", "local_modes": [{"r²SCAN_wavenumber_cm⁻¹": 610, "degeneracy": 1, "lies": "95% above the host's phonon bands", "shares_of_its_kinetic_energy": {"N#1": 0.95, "W#2": 0.02}, "moves_for_a_longest_of_1": {"N#1": "0.13 -0.65 0.75"}, "changes_of_bonds_with_those_moves": {"N#1–W#2": 0.78, "N#1–W#3": 0.57, "N#1–Nb#4": -0.24}, "direction_of_N#1's_move": "42° from the c axis", "isotopes_in_r²SCAN": [{"change": "¹⁵N in place of ¹⁴N at N#1", "wavenumber_cm⁻¹": 591, "shift_cm⁻¹": -19.6}], "by_method_cm⁻¹": {"r²SCAN": 610, "HSE06": 620, "PBEsol": 603, "RPBE": 593, "r²SCAN in the larger cell": 607}, "methods'_range_as_%_of_their_mean": 4.5}, {"r²SCAN_wavenumber_cm⁻¹": 587, "degeneracy": 1, "lies": "87% above the host's phonon bands", "motion": "It mainly stretches Nb#4–N#1.", "shares_of_its_kinetic_energy": {"N#1": 0.92, "Nb#4": 0.06}, "moves_for_a_longest_of_1": {"N#1": "-0.03 0.76 0.65", "Nb#4": "0.00 -0.09 -0.05"}, "changes_of_bonds_with_those_moves": {"N#1–Nb#4": 1.07}, "direction_of_N#1's_move": "50° from the c axis", "isotopes_in_r²SCAN": [{"change": "¹⁵N in place of ¹⁴N at N#1", "wavenumber_cm⁻¹": 569, "shift_cm⁻¹": -18.3}], "by_method_cm⁻¹": {"r²SCAN": 587, "HSE06": 595, "PBEsol": 578, "RPBE": 568, "r²SCAN in the larger cell": 581}, "methods'_range_as_%_of_their_mean": 4.6}, {"r²SCAN_wavenumber_cm⁻¹": 560, "degeneracy": 1, "lies": "79% above the host's phonon bands", "shares_of_its_kinetic_energy": {"N#1": 0.97}, "moves_for_a_longest_of_1": {"N#1": "-0.99 -0.11 0.08"}, "changes_of_bonds_with_those_moves": {"N#1–W#2": -0.7, "N#1–W#3": 0.88}, "direction_of_N#1's_move": "86° from the c axis", "isotopes_in_r²SCAN": [{"change": "¹⁵N in place of ¹⁴N at N#1", "wavenumber_cm⁻¹": 542, "shift_cm⁻¹": -18.3}], "by_method_cm⁻¹": {"r²SCAN": 560, "HSE06": 553, "PBEsol": 565, "RPBE": 548, "r²SCAN in the larger cell": 564}, "methods'_range_as_%_of_their_mean": 3.0}], "light_atoms_in_r²SCAN": [{"atom": "N#1", "neighbours_Å": {"W#2": 1.982, "W#3": 1.992, "Nb#4": 2.022}, "principal_axes": [{"axis": "-0.14 0.75 -0.65", "force_constant_eV/Å²": 18.4, "own_wavenumber_cm⁻¹": 597, "quartiles_cm⁻¹": [610, 610, 610]}, {"axis": "0.01 -0.66 -0.76", "force_constant_eV/Å²": 16.5, "own_wavenumber_cm⁻¹": 566, "quartiles_cm⁻¹": [590, 590, 590]}, {"axis": "0.99 0.11 -0.08", "force_constant_eV/Å²": 15.6, "own_wavenumber_cm⁻¹": 551, "quartiles_cm⁻¹": [560, 560, 560]}]}], "bonds_by_method_Å": {"mean from N#1 to W#2 and W#3": {"r²SCAN": 1.987, "HSE06": 1.98, "PBEsol": 1.985, "RPBE": 1.999, "r²SCAN in the larger cell": 1.987}}, "host_crystal": {"primitive_cell_Å": ["3.2820 0.0000 0.0000", "-1.6410 2.8423 0.0000", "0.0000 0.0000 12.9600"], "supercell_matrices": {"72 sites": [[-2, 2, 0], [-4, -2, 0], [1, 0, 1]]}}, "run_times": ["r²SCAN relaxation, force constants and local modes, in VASP, in the small cell (72 atoms): 2,558 s on 16 vCPUs (AMD EPYC).", "HSE06 relaxation and displacements, in VASP, in the small cell (72 atoms): 4,668 s on 32 vCPUs (AMD EPYC).", "PBEsol relaxation and displacements, in VASP, in the small cell (72 atoms): 784 s on 16 vCPUs (AMD EPYC).", "RPBE relaxation and displacements, in VASP, in the small cell (72 atoms): 581 s on 16 vCPUs (AMD EPYC).", "r²SCAN relaxation and displacements, in VASP, in the main cell (120 atoms): 3,163 s on 32 vCPUs (AMD EPYC).", "r²SCAN single point at another spin, in VASP, in the small cell (72 atoms): 152 s on 32 vCPUs (Intel Xeon)."]}